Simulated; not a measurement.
{"formula": "Cs2RbO", "space_group": "C2/m", "property": "electric field gradients and quadrupole couplings", "method": {"name": "r²SCAN+rVV10", "program": "dft", "known_error": "In our tests on 74 crystals, 83 quadrupole couplings of various elements lay typically 10% from the measured ones, and within 25% four times in five, though small ones can be far off."}, "notes": ["The gradients are for atoms at rest. Vzz is the tensor's principal value of largest size. A coupling is the size of eQVzz/h, for the isotope's tabulated quadrupole moment Q (Stone, IAEA, INDC(NDS)-0833, 2021)."], "caution": "Some of these results are doubtful; see the notes after them.", "structure": {"cell": {"a": 7.554, "b": 13.003, "c": 8.782, "beta": 113.19}, "sites": [["Cs", "8j", 0.21, 0.1947, 0.7959], ["Rb", "4i", 0.1974, 0, 0.1906], ["O", "4g", 0, 0.1671, 0]], "relaxed_in": "r²SCAN+rVV10", "starting_structure": "a calculated one from the Open Quantum Materials Database"}, "values": {"sites": {"Cs": {"Vzz_1e21_V_per_m2": 13.2, "asymmetry": 0.26, "isotope": "133Cs", "quadrupole_coupling_size_MHz": 1.1, "highest_NQR_line_MHz": 0.233}, "Rb": {"Vzz_1e21_V_per_m2": 9.39, "asymmetry": 0.22, "Vzz_axis": "at 89° to its shortest bond (to O)", "isotope": "87Rb", "quadrupole_coupling_size_MHz": 30.3, "highest_NQR_line_MHz": 15.3}, "O": {"Vzz_1e21_V_per_m2": -0.9, "asymmetry": 0.7, "isotope": "17O", "quadrupole_coupling_size_MHz": 0.554, "highest_NQR_line_MHz": 0.154}}}, "ground_state": {"method": "r²SCAN+rVV10", "program": "dft", "energy_above_hull_meV_per_atom": 6, "magnetic_order": "none"}, "notes_on_the_results": {"notes": ["At Cs and O, a coarser mesh of k-points may change the gradient by up to a quarter, or by 0.04 × 10²¹ V/m² where it is small.", "The remaining notes are on the crystal's structure and ground state.", "The crystal's relaxation began in space group P-1 with 8 atoms in the primitive cell, and ended within 0.03 Å of the higher symmetry of space group C2/m."]}, "run_times": {"this_property": ["r²SCAN+rVV10 single point with electric field gradients, 2 runs (8 atoms): 47 s (540 k-points) and 78 s (1,056 k-points) on 16 vCPUs (Intel Xeon)."]}}